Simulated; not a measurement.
{"formula": "Mg2Sn2As3P", "space_group": "C2", "property": "point defect", "of": {"defect": "As on P's site"}, "method": {"name": "r²SCAN+rVV10 supercell at one k-point, searched from several starting structures in PBEsol, corrected for its size, and set against HSE06's band edges", "program": "VASP 6.6.1, with our DFT code for the band edges and the permittivity, and pydefect 0.10.1 for the correction", "known_error": "This sort of defect wasn't checked systematically, but donors' levels deeper than 0.1 eV were 0.4 eV from measured ones on average, and anion vacancies' 0.6 eV; formation energies were 0.5 eV off for Schottky and Frenkel pairs, nearly all in halides, and a like calculation of neutral oxygen vacancies was 0.8 eV off."}, "notes": ["Charges from +2 to −2 were calculated, in a supercell of 48 atoms whose images lie 11.2 Å apart. There, at one mean-value k-point, away from Γ, VASP relaxed 15 defect structures with PBEsol, and then, with r²SCAN+rVV10, the best at each charge that the defect held. A relaxation stops, often at its first step in the second functional, once it is predicted to gain under 4 meV more in the first or 8 meV in the second, and that gain is counted. One that runs out of steps may have up to 50 meV left. The size correction (after Kumagai and Oba) uses a static permittivity of 11.3 to 12.2 by axis.", "An electron that might trap itself beside it wasn't sought. Only the nearest neighbours are listed, so longer bonds may be left out.", "The remaining notes are on the crystal's structure and ground state.", "The gap in r²SCAN+rVV10 is typically 20 to 30% too narrow, by our tests."], "caution": "Some of these results are doubtful; see the notes after them.", "structure": {"cell": {"a": 13.186, "b": 6.044, "c": 6.004, "beta": 116.86}, "sites": [["Mg", "4c", 0.121, 0, 0.8629], ["Sn", "4c", 0.1242, 0.5105, 0.3777], ["As", "2a", 0, 0.2578, 0], ["As", "4c", 0.2502, 0.2579, 0.7533], ["P", "2b", 0, 0.7493, 0.5]], "relaxed_in": "r²SCAN+rVV10", "starting_structure": "a calculated one from the Open Quantum Materials Database"}, "values": {"host_band_gap_eV": 1.49, "stable_charges": [0], "transition_levels": [], "formation_energy_with_fermi_level_at_valence_band_top_eV": {"0": 0.0}, "formation_energy_with_fermi_level_in_mid_gap_eV": 0.0, "growth_for_these_energies": {"favours_the_defect": "most", "chemical_potentials_from_elements_at_0_K_eV": {"As": -0.18, "P": -0.19}, "in_equilibrium_with": ["solid Sn₄As₃ from the Materials Project", "solid Mg₃P₂ from the Materials Project", "solid MgP₄ from the Materials Project", "solid MgSnAs₂ from the Materials Project"]}}, "ground_state": {"method": "r²SCAN+rVV10", "program": "our DFT code", "energy_above_hull_meV_per_atom": 2, "magnetic_order": "none"}, "notes_on_the_results": {"notes": ["Aligned by the mean electrostatic potential, HSE06's valence-band top lies 0.20 eV below r²SCAN+rVV10's, and its conduction-band bottom 0.11 eV above r²SCAN+rVV10's, whose gap is 1.17 eV with the supercell's settings. These values leave out spin–orbit coupling, which narrows the ground state's gap by 0.05 eV. Unless it is said below, a deep level stays put while those edges move, so its depth changes by that edge's shift.", "The defect is neutral at every Fermi level, with no level in the gap.", "At a charge of 0, it has 2 Mg at 2.60 Å and 2 Sn at 2.60 Å, where P had 2 Sn at 2.53 Å and 2 Mg at 2.54 Å.", "These energies put the crystal 2 meV per atom above its competing phases of other formulas, which is within the functional's error, so it is taken as level with them, which narrows the chemical potentials' range or fixes them.", "With the Fermi level at the valence-band top, the formation energy is 4.76 eV at a charge of −2. By these runs that charge is never stable, and in a larger cell the defect may not keep it."]}, "run_times": {"this_property": ["Our DFT code, r²SCAN single point, 2 runs (8 atoms): 10 s (50 k-points) and 17 s (200 k-points) on 4 vCPUs (AMD EPYC).", "Our DFT code, r²SCAN single point with band energies, 3 runs (8 atoms): from 8 s (50 k-points, bands at 5 k-points) to 20 s (50 k-points, bands at 106 k-points) on 4 vCPUs (AMD EPYC), summing to 47 s.", "Our DFT code, HSE06 single point with band energies (8 atoms, 75 k-points, bands at 3 k-points): 2.0 min on 16 vCPUs (AMD EPYC).", "Our DFT code, r²SCAN DFPT Γ-point phonons, permittivity and Born charges with their ground state (8 atoms, 120 k-points, 8×8×8 k-mesh for the density and further k-points of its own for the field's response): 2.8 min on 16 vCPUs (AMD EPYC).", "pydefect, finite-size charge corrections, 13 runs: 2 to 3 s each on 4 vCPUs (AMD EPYC), summing to 32 s.", "Its runs, timed or not, include those on the perfect crystal, and any on an element, but not those behind its hull of competing phases."]}}